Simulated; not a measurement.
{"formula": "Ag3ReI2Cl6", "space_group": "C2/m", "property": "band gap", "method": {"name": "HSE06, without phonons or spin–orbit coupling", "program": "dft", "known_error": "In our tests HSE06 and r²SCAN disagreed on which magnets are half-metals, as on Co₂MnSi and Co₂FeSi, and we have no test of one spin's gap against measurement."}, "notes": ["HSE06 exaggerates a metal's splitting of the spins, and can make a half-metal of one that really has no such gap, or no moments.", "The calculation keeps the crystal's symmetry, so it could miss a gap that needs orbitals or charges to order, or atoms to pair.", "Spin–orbit coupling, which is left out, can open a gap in a partly filled 4d or 5d shell.", "The remaining notes are on the crystal's structure and ground state.", "Without a U, r²SCAN+rVV10 can turn an insulating oxide or halide with moments into a metal.", "The magnetic orders were compared without spin–orbit coupling, which is strong on Re, and can change which is lowest.", "r²SCAN+rVV10 can give a metal moments that are too large, or that the real one lacks, and can choose the wrong order."], "structure": {"cell": {"a": 14.373, "b": 7.398, "c": 5.791, "beta": 91.57}, "sites": [["Ag", "2a", 0, 0, 0], ["Ag", "4f", 0.25, 0.25, 0.5], ["Re", "2d", 0, 0.5, 0.5], ["I", "4i", 0.1853, 0, 0.185], ["Cl", "4i", 0.373, 0, 0.74], ["Cl", "8j", 0.0737, 0.2744, 0.7231]], "relaxed_in": "r²SCAN+rVV10", "starting_structure": "a calculated one from the Alexandria database"}, "values": {"band_gap_eV": 0.0, "gap_of_one_spin_eV": 2.04}, "ground_state": {"method": "r²SCAN+rVV10", "program": "dft", "energy_above_hull_meV_per_atom": 11, "band_gap_eV": 0.0, "band_gap_with_spin_orbit_eV": 0.0, "magnetic_order": "ferromagnetic"}, "notes_on_the_results": {"notes": ["It is a half-metal in HSE06: the minority spin has a gap of 2.04 eV, with the Fermi level about 0.3 eV above the gap's lower edge.", "In r²SCAN+rVV10 it is a half-metal too.", "The remaining notes are on the crystal's structure and ground state.", "The ground state's Fermi level lies about 0.5 eV below a gap of about 0.5 eV, with 1 hole between them for every 12 atoms."]}, "run_times": {"this_property": ["HSE06 single point with band energies, 2 runs (12 atoms, 48 k-points, bands at 7 k-points, spin-polarised): 1.9 to 2.1 min each on 16 vCPUs (Intel Xeon).", "PBEsol+U single point, 6 runs (12 atoms, 9 k-points, spin-polarised): 7 to 35 s each on 4 vCPUs (Intel Xeon), summing to 98 s.", "PBEsol+U search for the lowest filling of the orbitals (12 atoms, 9 k-points, spin-polarised, light settings): 8 s on 4 vCPUs (Intel Xeon).", "Together these used 72 vCPU-minutes."]}}